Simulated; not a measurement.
{"material": "amorphous Ge₂₆Se₃₈Te₃₆", "nominal_atomic_percent": {"Ge": 26.0, "Se": 38.0, "Te": 36.0}, "how_its_cells_were_made": "A learned potential (a NEP) cooled 6 melts of about 100 atoms (starting temperature 1200 K) at 0.7 K/ps, under 0.3 GPa, and another, PET-MAD, annealed them. VASP, in r²SCAN+rVV10 without spin, then relaxed each glass's atoms and volume at 0 K. The melts were cooled under a load, which was chosen to bring six trial glasses near their measured densities. So fast a quench leaves more disorder than a real glass has, and the composition may really crystallise or unmix.", "cell": "Number 5 of 6. One cell's values scatter about the glass's.", "atoms_in_the_cell": {"Ge": 26, "Se": 38, "Te": 36}, "structure": {"method": "A learned potential's quench, last relaxed in r²SCAN+rVV10 by our DFT code.", "cubic_cell_side_angstrom": 14.92, "positions_angstrom": {"Ge": [[0.51, 2.96, 9.96], [8.6, 9.98, 12.04], [10.04, 8.48, 6.4], [14.23, 7.71, 10.43], [3.1, 12.04, 12.48], [2.19, 11.34, 4.72], [10.04, 11.5, 5.54], [9.3, 7.56, 1.54], [4.48, 5.83, 1.8], [6.57, 12.85, 11.75], [5.5, 1.19, 3.22], [7.46, 8.32, 8.9], [14.63, 12.66, 13.3], [3.95, 3.88, 5.07], [0.65, 14.16, 7.28], [11.34, 5.98, 4.13], [13.48, 14.79, 10.2], [1.22, 8.69, 7.32], [13.71, 3.88, 2.24], [5.55, 10.32, 14.33], [11.23, 0.81, 7.68], [4.72, 9.72, 6.92], [7.64, 0.61, 9.33], [4.48, 6.24, 7.63], [11.99, 6.23, 0.15], [7.37, 3.61, 0.65]], "Se": [[14.14, 9.13, 8.47], [0.92, 9.31, 5.07], [4.51, 11.39, 5.27], [12.05, 7.29, 5.98], [12.74, 4.08, 4.41], [3.5, 1.62, 4.47], [2.3, 11.51, 2.36], [14.29, 3.22, 7.86], [6.7, 10.41, 8.02], [10.55, 10.44, 7.63], [2.89, 9.9, 8.46], [8.51, 6.9, 7.31], [9.27, 8.33, 10.45], [6.44, 12.55, 14.13], [3.77, 0.66, 8.86], [2.85, 3.62, 10.07], [0.78, 0.69, 10.54], [13.6, 13.28, 8.33], [0.99, 11.89, 11.44], [8.41, 11.9, 10.65], [11.83, 1.51, 9.97], [5.08, 4.0, 7.17], [11.99, 3.91, 0.6], [5.6, 4.88, 3.68], [12.13, 12.35, 4.69], [5.27, 13.75, 2.96], [11.89, 7.46, 2.27], [9.1, 9.54, 4.49], [13.04, 5.69, 9.91], [4.88, 7.65, 5.78], [4.72, 11.77, 10.74], [3.23, 10.09, 13.86], [14.69, 1.73, 2.18], [0.89, 13.33, 5.02], [9.43, 14.18, 8.5], [6.66, 8.87, 12.81], [6.76, 0.26, 11.54], [14.24, 10.88, 14.88]], "Te": [[10.31, 10.94, 13.74], [5.22, 2.1, 0.72], [8.97, 2.62, 13.83], [1.72, 5.26, 5.03], [14.1, 7.37, 14.08], [9.75, 3.03, 7.19], [9.04, 2.8, 2.7], [7.72, 13.07, 2.91], [0.76, 14.79, 14.28], [0.48, 5.79, 1.7], [7.44, 1.93, 4.87], [8.41, 13.5, 5.65], [0.73, 1.71, 6.37], [2.77, 13.28, 8.5], [12.38, 0.58, 1.77], [11.77, 14.87, 4.38], [5.85, 0.22, 7.44], [3.4, 8.21, 2.11], [8.33, 3.11, 9.53], [5.49, 6.92, 9.92], [2.85, 3.65, 12.62], [6.55, 6.02, 0.2], [8.84, 5.47, 4.1], [2.91, 6.42, 13.08], [3.42, 14.07, 14.08], [9.82, 6.78, 13.87], [14.14, 4.31, 11.74], [5.81, 9.58, 1.9], [2.74, 3.97, 1.13], [12.45, 13.54, 12.23], [12.85, 9.02, 12.16], [8.79, 0.44, 0.76], [1.94, 7.56, 10.81], [14.67, 11.97, 2.17], [9.25, 10.29, 1.21], [1.76, 6.04, 7.74]]}}, "density": {"method": "The volume that VASP's r²SCAN+rVV10 gave after the learned potential's quench.", "known_error": "It was about 4% under the measured density in 32 chalcogenide glasses and films.", "g_per_cm3": 4.74}, "thermal_conductivity": {"method": "Calculated by the harmonic theory of Allen and Feldman, in r²SCAN+rVV10 without spin, by our plane-wave PAW DFT code. That relaxed the cell's atoms again at its volume, to 0.003 eV/Å, and found its force constants by perturbation theory, at 300 eV and Γ. They were interpolated to 4×4×4 wavevectors, with the long-ranged forces of the Born charges. A mode's diffusivity sums its couplings to the others by the heat flux, and we gave that sum's delta function a Gaussian's standard deviation of 0.33 meV, which is four spacings of the lower half of the modes. The modes have Bose–Einstein statistics, and the structure is frozen at every temperature. Anharmonicity, the long free paths of sound waves, any electrons' heat and a film's interfaces are left out.", "known_error": "It usually reads low, and it failed its check on changes. For about 35 chalcogenide glasses and films at room temperature, it gave a median of about 0.75 of the measured value, and 0.6 to 1.15 for eight in ten. Most bulk selenides read about 0.7, as did Ge₂Sb₂Te₅, the best-measured film, while one laboratory's films and two Te-rich glasses mostly read high. It followed the changes among bulk Ge–Ga–Se glasses, but among like tellurides it did worse than assuming none. Other temperatures are unchecked, and many such glasses soften or crystallise below 600 K.", "at_300_k_w_per_m_k": 0.117, "along_x_y_and_z_at_300_k_w_per_m_k": [0.11, 0.119, 0.123], "by_temperature_w_per_m_k": {"100 K": 0.108, "150 K": 0.113, "200 K": 0.116, "250 K": 0.117, "300 K": 0.117, "400 K": 0.118, "500 K": 0.118, "600 K": 0.118}}, "dielectric_response": {"method": "Perturbation theory in r²SCAN+rVV10 by our DFT code, on one shifted k-point, with the ions' part from the harmonic modes at Γ. One soft mode can dominate that part in a cell.", "known_error": "These weren't checked against measurements, and defect levels in a quenched cell's gap can inflate them. In 99 chalcogenide cells the electronic constant was a median 6% above that of a method in VASP, and the static one 9%. In this cell, the program warned that the k-points may be too few for this response.", "electronic_dielectric_constant": 9.48, "static_dielectric_constant": 14.0, "mean_born_charges_e": {"Ge": 2.33, "Se": -1.37, "Te": -0.23}}, "run_times": ["r²SCAN+rVV10 relaxation, perturbation theory with a field and Allen–Feldman sums in our DFT code (100 atoms): 2,757 s on 16 vCPUs (AMD EPYC)."]}